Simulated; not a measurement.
{"formula": "Ba2Ga6O11", "space_group": "Pnnm", "property": "electric field gradients and quadrupole couplings", "method": {"name": "r²SCAN", "program": "dft", "known_error": "In our tests on 74 crystals, 83 quadrupole couplings of various elements lay typically 10% from the measured ones, and within 25% four times in five, though small ones can be far off."}, "notes": ["The gradients are for atoms at rest. Vzz is the tensor's principal value of largest size. A coupling is the size of eQVzz/h, for the isotope's tabulated quadrupole moment Q (Stone, IAEA, INDC(NDS)-0833, 2021). A site's number counts its element's sites in the structure's order.", "The remaining notes are on the crystal's structure and ground state.", "The gap in r²SCAN is typically 20 to 30% too narrow, by our tests."], "caution": "Some of these results are doubtful; see the notes after them.", "values": {"sites": {"Ba1": {"Vzz_1e21_V_per_m2": 6.98, "asymmetry": 0.59, "isotope": "137Ba", "quadrupole_coupling_size_MHz": 39.8, "highest_NQR_line_MHz": 21.1}, "Ba2": {"Vzz_1e21_V_per_m2": -14.5, "asymmetry": 0.57, "isotope": "137Ba", "quadrupole_coupling_size_MHz": 82.6, "highest_NQR_line_MHz": 43.4}, "Ga1": {"Vzz_1e21_V_per_m2": 6.24, "asymmetry": 0.04, "Vzz_axis": "towards a neighbouring O", "isotope": "69Ga", "quadrupole_coupling_size_MHz": 25.8, "highest_NQR_line_MHz": 12.9}, "Ga2": {"Vzz_1e21_V_per_m2": -3.81, "asymmetry": 0.16, "Vzz_axis": "at 12° to its shortest bond (to O)", "isotope": "69Ga", "quadrupole_coupling_size_MHz": 15.8, "highest_NQR_line_MHz": 7.92}, "Ga3": {"Vzz_1e21_V_per_m2": 1.59, "asymmetry": 0.19, "Vzz_axis": "at 63° to its shortest bond (to O)", "isotope": "69Ga", "quadrupole_coupling_size_MHz": 6.55, "highest_NQR_line_MHz": 3.3}, "Ga4": {"Vzz_1e21_V_per_m2": -3.69, "asymmetry": 0.9, "Vzz_axis": "at 22° to its shortest bond (to O)", "isotope": "69Ga", "quadrupole_coupling_size_MHz": 15.3, "highest_NQR_line_MHz": 8.59}, "Ga5": {"Vzz_1e21_V_per_m2": -2.37, "asymmetry": 0.57, "Vzz_axis": "at 23° to its shortest bond (to O)", "isotope": "69Ga", "quadrupole_coupling_size_MHz": 9.78, "highest_NQR_line_MHz": 5.15}, "O1": {"Vzz_1e21_V_per_m2": 9.68, "asymmetry": 0.1, "isotope": "17O", "quadrupole_coupling_size_MHz": 5.99, "highest_NQR_line_MHz": 1.79}, "O2": {"Vzz_1e21_V_per_m2": -8.04, "asymmetry": 0.19, "isotope": "17O", "quadrupole_coupling_size_MHz": 4.98, "highest_NQR_line_MHz": 1.48}, "O3": {"Vzz_1e21_V_per_m2": -3.32, "asymmetry": 0.25, "isotope": "17O", "quadrupole_coupling_size_MHz": 2.06, "highest_NQR_line_MHz": 0.609}, "O4": {"Vzz_1e21_V_per_m2": 8.37, "asymmetry": 0.32, "isotope": "17O", "quadrupole_coupling_size_MHz": 5.18, "highest_NQR_line_MHz": 1.52}, "O5": {"Vzz_1e21_V_per_m2": 6.57, "asymmetry": 0.85, "isotope": "17O", "quadrupole_coupling_size_MHz": 4.07, "highest_NQR_line_MHz": 1.1}, "O6": {"Vzz_1e21_V_per_m2": -6.0, "asymmetry": 1.0, "isotope": "17O", "quadrupole_coupling_size_MHz": 3.71, "highest_NQR_line_MHz": 0.983}, "O7": {"Vzz_1e21_V_per_m2": 5.85, "asymmetry": 0.98, "isotope": "17O", "quadrupole_coupling_size_MHz": 3.62, "highest_NQR_line_MHz": 0.961}}}, "structure": {"cell": {"a": 5.096, "b": 22.998, "c": 8.805}, "sites": [["Ba", "4g", 0.0335, 0.155, 0], ["Ba", "4g", 0.3936, 0.6402, 0], ["Ga", "2a", 0, 0, 0], ["Ga", "2c", 0, 0.5, 0], ["Ga", "4e", 0, 0, 0.3328], ["Ga", "8h", 0.0103, 0.4272, 0.3207], ["Ga", "8h", 0.1137, 0.2868, 0.2058], ["O", "4g", 0.0605, 0.2989, 0], ["O", "4g", 0.3275, 0.0546, 0], ["O", "4g", 0.3279, 0.456, 0], ["O", "8h", 0.0063, 0.6529, 0.3208], ["O", "8h", 0.0278, 0.7835, 0.2632], ["O", "8h", 0.1442, 0.951, 0.1633], ["O", "8h", 0.1777, 0.548, 0.1576]], "relaxed_in": "r²SCAN", "starting_structure": "a calculated one from the Materials Project"}, "ground_state": {"method": "r²SCAN", "program": "dft", "energy_above_hull_meV_per_atom": 0, "magnetic_order": "none"}, "notes_on_the_results": {"notes": ["By Löwdin's projections, Ga1's p orbital along the axis of Vzz holds 0.42 electrons, and the two across it 0.42 each on average; Ga2's p orbital along the axis of Vzz holds 0.44 electrons, and the two across it 0.42 each on average; Ga4's p orbital along the axis of Vzz holds 0.44 electrons, and the two across it 0.42 each on average. These counts move charge from anions to cations, so they compare only between sites with like neighbours, and to about 0.03 electron. In our tests an imbalance of under 0.2 electron followed the gradient poorly.", "Where the asymmetry is near 1, Vzz's sign and axis say little."]}, "run_times": {"this_property": ["r²SCAN single point with electric field gradients (76 atoms, 48 k-points): 74 s on 16 vCPUs (AMD EPYC).", "r²SCAN single point (76 atoms, 48 k-points): 1.7 min on 16 vCPUs (AMD EPYC).", "Together these used 47 vCPU-minutes."]}}